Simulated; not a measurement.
{"title": "On YF₃(010), one Y atom takes 2 Me₂amd in exchange for the surface's halide", "sort": "ligand exchange", "process": "A model of a step in thermal atomic layer etching. Materials and reagents are varied systematically, so this pair needn't be a known or workable etch.", "surface": "YF₃(010). The reacting atom is one of the top Y atoms, chosen for its low coordination. It starts with 8 F as neighbours, of which no F is terminal.", "notation": "Each energy is that of its equation's right side less the left, so it's negative where energy is released. What isn't in square brackets is a gas. Me₂amd is N,N'-dimethylacetamidinate.", "series": [{"series": "On fluorides and fluorinated surfaces, a metal atom takes 2 Me₂amd in exchange for the surface's halide", "what_changes": "the surface", "here": "YF₃(010)"}, {"series": "On YF₃(010), one Y atom takes 2 of an anionic ligand in exchange for the surface's halide", "what_changes": "the ligand", "here": "Me₂amd"}, {"series": "On YF₃(010), one Y atom takes one Me₂amd after another", "what_changes": "their number", "here": 2}], "method": {"slab": "The slab was cut from the crystal, at r²SCAN+rVV10's lattice, as a stoichiometric and nonpolar one whose ending the learned potential PET-MAD chose. Both its sides were relaxed in r²SCAN+rVV10 before its lowest atoms were held. For this record DFT relaxed all but the 36 held atoms of the slab's 144 (Y₃₆F₁₀₈), in a periodic cell of 13.02 by 13.46 Å at 71° (1.66 nm²) that is 30 Å high.", "dft": "Plane-wave PAW DFT in our DFT code, with a cutoff of 570 eV (around which the plane waves fade out), the Γ point alone, Gaussian smearing of 0.02 eV and a dipole correction. Each gas is one molecule in a box, at the same cutoff. Structures were converged on r²SCAN+rVV10's own forces, to 0.03 eV/Å unless a doubt says otherwise, by our optimiser, in which a learned potential only chooses the next point. Each energy is then a single point with a search for lower electronic states, magnetic ones included. The values in HSE06-D3(BJ), rev-vdW-DF2, RPBE and ωB97M-V are such single points on r²SCAN+rVV10's structures, and not those methods' own minima or saddles. RPBE has no dispersion term, so can put a state that dispersion binds, as it does a large adsorbed molecule, far too high.", "search": "Each changed surface was searched with the potential PET-MAD-S 1.6, learned from r²SCAN without spin, with D3(BJ) added, in 144 to 480 relaxations from random starts, short hot dynamics, ligands placed anew and hops of anions. Only forms in which every ligand is whole and bonded to the reacting atom, and no other metal atom has moved by over 1.6 Å, were counted. Those counts include a deeper search, from new starts and with more moves of anions, for the surface with 2 Me₂amd on its Y atom and 2 F fewer and the surface without its Y atom and 3 F. The vacancy was also searched without the limit on moves, which gained 0.1 eV at most. Molecules' shapes and spins were searched with the learned potential OrbMol-v2. DFT relaxed the lowest one or few of each, and its own lowest is given. A lower form may exist.", "crystal": "The bulk crystal is YF₃ in the space group Pnma, relaxed in r²SCAN+rVV10, with a 4×3×5 mesh of k-points."}, "known_errors": ["This sort missed our check against the temperatures at which chlorosilanes and TiCl₄ begin to etch fluoride powders, which tests only an order. Over 17 cases, the energy of an atom's whole removal from one flat face in r²SCAN+rVV10 put 28 of 38 like pairs (74%) in the measured order, where the mark was 75% and chance gives 50%. Those cases rest on seven slabs, and no other ligand or sort of surface was tested.", "A search with twice the effort and another seed led DFT to a form of one of the changed surfaces over 0.1 eV lower in 11 of 46 repeated cases (by up to 1.33 eV). Those repeats were made without any deeper search. On halides, slabs with 1.5 to 2.1 times the atoms changed 12 cases' energies by 0.076 eV on average (2.1% of their mean size), and by at most 0.22. VASP, on the same structures and where it found the same total moments, changed 26 cases' energies by 0.035 eV on average (1.3% of their mean size), and by at most 0.18. A finer k-mesh changed 24 cases' energies by 0.007 eV on average (0.2% of their mean size), and by at most 0.08.", "With two or more ligands on the atom, one search alone can miss a far lower form. ", "Molecules and crystals passed our check of the changes between like cases, against measured or tabulated enthalpies, which include the vibrations that these energies lack. r²SCAN+rVV10's mean errors, with their shares of the enthalpies' mean size, were 0.17 eV (5%) for 19 sublimations of halides, 0.10 eV (9%) for 13 gaseous dimers and adducts, 0.31 eV (33%) for 9 gas reactions that each exchange two to four F for Cl (half of it from InF₃ alone) and 0.33 eV (35%) for 4 reactions that form gaseous acetylacetonates. In the first two groups its values mostly lie above the enthalpies. On r²SCAN+rVV10's structures the four shares were 4, 8, 50 and 52% in HSE06-D3(BJ); 11, 10, 39 and 46% in rev-vdW-DF2; 43, 42, 41 and 53% in RPBE; 4, 5, 35 and 24% in ωB97M-V.", "Energies are electronic ones, extrapolated to no smearing, with no zero-point, thermal or entropy terms and no spin–orbit coupling. They hold for this slab and coverage, and the slab's size wasn't varied for this case.", "These are differences between minima. No barrier was calculated, nor any decomposition of the ligands, and each gas is the one written molecule, though some would condense or form larger ones."], "values": [{"quantity": "energy to take up the last ligand from its acid", "definition": "[the surface with 1 Me₂amd on its Y atom and 1 F fewer] + H(Me₂amd) → [the surface with 2 Me₂amd on its Y atom and 2 F fewer] + HF", "eV": {"r²SCAN+rVV10": 0.81, "HSE06-D3(BJ)": 0.83, "rev-vdW-DF2": 0.91, "RPBE": 2.33, "ωB97M-V": 0.66}, "agreement": "The 4 methods with dispersion agree on the sign, and span 0.25 eV, or 31% of r²SCAN+rVV10's value. RPBE, without dispersion, has the same sign as r²SCAN+rVV10."}, {"quantity": "energy for the atom to leave with its ligands", "definition": "[the surface with 2 Me₂amd on its Y atom and 2 F fewer] → [the surface without its Y atom and 3 F] + YF(Me₂amd)₂", "eV": {"r²SCAN+rVV10": 5.51, "HSE06-D3(BJ)": 4.88, "rev-vdW-DF2": 4.44, "RPBE": 0.46, "ωB97M-V": 5.71}, "agreement": "The 4 methods with dispersion agree on the sign, and span 1.27 eV, or 23% of r²SCAN+rVV10's value. RPBE, without dispersion, has the same sign as r²SCAN+rVV10."}, {"quantity": "energy for the atom to leave as its plain halide", "definition": "[the starting surface] → [the surface without its Y atom and 3 F] + YF₃", "eV": {"r²SCAN+rVV10": 6.57, "HSE06-D3(BJ)": 5.97, "rev-vdW-DF2": 5.6, "RPBE": 3.51, "ωB97M-V": 6.66}, "agreement": "The 4 methods with dispersion agree on the sign, and span 1.06 eV, or 16% of r²SCAN+rVV10's value. RPBE, without dispersion, has the same sign as r²SCAN+rVV10."}, {"quantity": "energy of the whole removal from this site", "definition": "[the starting surface] + 2 H(Me₂amd) → [the surface without its Y atom and 3 F] + YF(Me₂amd)₂ + 2 HF", "eV": {"r²SCAN+rVV10": 6.99, "HSE06-D3(BJ)": 6.26, "rev-vdW-DF2": 6.07, "RPBE": 4.33, "ωB97M-V": 7.04}, "agreement": "The 4 methods with dispersion agree on the sign, and span 0.97 eV, or 14% of r²SCAN+rVV10's value. RPBE, without dispersion, has the same sign as r²SCAN+rVV10."}, {"quantity": "energy of the whole removal from the bulk crystal", "definition": "[one Y atom's share of the bulk crystal] + 2 H(Me₂amd) → YF(Me₂amd)₂ + 2 HF", "eV": {"r²SCAN+rVV10": 5.24, "HSE06-D3(BJ)": 4.79, "rev-vdW-DF2": 4.59, "RPBE": 3.43, "ωB97M-V": 5.2}, "agreement": "The 4 methods with dispersion agree on the sign, and span 0.65 eV, or 12% of r²SCAN+rVV10's value. RPBE, without dispersion, has the same sign as r²SCAN+rVV10."}], "notes": ["In the search for the surface with 2 Me₂amd on its Y atom and 2 F fewer, the learned potential met a form 0.28 eV below its own lowest, in which a ligand was no longer bonded to the reacting atom, and which DFT didn't calculate. That form was passed over, so the state may be metastable."], "states": {"about": "All of these are r²SCAN+rVV10's, unless a key names another method. An atom's number is its place in the cell, and a bonded neighbour is any atom within about 1.3 times the sum of the covalent radii. A slab's gap and edges are those of the whole thin slab at its k-points, surface states and underside included, so they aren't the material's own. Where a molecule has no bound empty level, its LUMO is a state of its box. The dipole is the whole cell's, and is positive where its positive end is on top. Numbers differ from state to state. Positions are those of the reacting atom, its ligands and their bonded neighbours, or of the atoms around a vacancy, with the vacuum along +z.", "each": [{"state": "the starting surface", "formula": "Y₃₆F₁₀₈", "bonded_neighbours_Å": {"Y27": "8 F at 2.22 to 2.46"}, "bonds_that_tie_it_to_the_surface_Å": {"Y27": [2.22, 2.22, 2.26, 2.27, 2.28, 2.32, 2.39, 2.46]}, "bader_charges_e": {"Y27": 2.43}, "gap_eV": {"r²SCAN+rVV10": 7.86, "HSE06-D3(BJ)": 9.2}, "band_edges_from_the_vacuum_eV": {"r²SCAN+rVV10": {"highest_filled": -9.48, "lowest_empty": -1.62}, "HSE06-D3(BJ)": {"highest_filled": -10.58, "lowest_empty": -1.39}}, "dipole_e_Å": 0.01, "positions_Å": "Y27 10.50 5.57 14.11; F57 12.57 6.51 14.15; F61 10.30 7.43 12.80; F67 8.23 6.51 14.16; F95 11.31 3.32 14.16; F101 11.38 5.33 11.98; F102 9.23 4.24 12.80; F124 10.25 7.39 15.37; F128 9.29 4.20 15.37"}, {"state": "the surface with 1 Me₂amd on its Y atom and 1 F fewer", "formula": "Y₃₆C₄H₉N₂F₁₀₇", "other_starts_relaxed_by_dft_lie_higher_by_eV": [0.0, 0.0, 0.1], "bonded_neighbours_Å": {"Y27": "F127 2.26, F101 2.26, F60 2.28, F123 2.33, F94 2.35, F100 2.36, F66 2.38, N144 2.34, H151 2.43, C145 2.83"}, "bonds_that_tie_it_to_the_surface_Å": {"Y27": [2.26, 2.26, 2.28, 2.33, 2.35, 2.36, 2.38]}, "ligands'_bonds_to_metal_atoms_Å": ["Me₂amd: N144–Y27 2.34, C145–Y27 2.83, N148–Y11 2.31"], "rise_from_its_starting_place_Å": 0.05, "bader_charges_e": {"Y27": 2.37, "N144": -1.33, "N148": -1.33, "sum over the ligands": -0.64}, "gap_eV": {"r²SCAN+rVV10": 4.18, "HSE06-D3(BJ)": 4.94}, "dipole_e_Å": 0.46}, {"state": "the surface with 2 Me₂amd on its Y atom and 2 F fewer", "formula": "Y₃₆C₈H₁₈N₄F₁₀₆", "other_starts_relaxed_by_dft_lie_higher_by_eV": [0.04, 0.09, 0.09], "bonded_neighbours_Å": {"Y27": "F126 2.25, F61 2.26, F57 2.29, F67 2.30, F101 2.36, F95 2.44, N158 2.47, N143 2.50, C144 2.96"}, "bonds_that_tie_it_to_the_surface_Å": {"Y27": [2.25, 2.26, 2.29, 2.3, 2.36, 2.44]}, "ligands'_bonds_to_metal_atoms_Å": ["Me₂amd: N143–Y27 2.50, N143–Y28 2.54, N147–Y31 2.46", "Me₂amd: N158–Y11 2.69, N158–Y27 2.47, N162–Y11 2.34"], "rise_from_its_starting_place_Å": 0.04, "bader_charges_e": {"Y27": 2.35, "N143": -1.29, "N147": -1.28, "N158": -1.29, "N162": -1.32, "sum over the ligands": -1.32}, "gap_eV": {"r²SCAN+rVV10": 4.19, "HSE06-D3(BJ)": 5.08}, "band_edges_from_the_vacuum_eV": {"r²SCAN+rVV10": {"highest_filled": -5.18, "lowest_empty": -1.0}, "HSE06-D3(BJ)": {"highest_filled": -5.74, "lowest_empty": -0.65}}, "dipole_e_Å": 1.01, "positions_Å": "Y11 9.03 8.81 14.20; Y27 10.47 5.59 14.16; Y28 9.04 2.33 14.10; Y31 6.26 5.53 14.23; F57 12.58 6.48 14.06; F61 10.36 7.47 12.91; F67 8.36 6.51 14.14; F95 11.25 3.28 14.09; F101 11.32 5.32 11.98; F126 9.18 4.23 12.91; N143 9.40 4.12 15.88; C144 10.67 3.94 16.61; C145 8.33 4.29 16.74; C146 8.40 3.61 18.09; N147 7.27 4.96 16.40; C148 6.24 5.11 17.43; H149 11.51 4.43 16.10; H150 10.98 2.90 16.72; H151 10.64 4.41 17.60; H152 8.62 4.32 18.89; H153 9.15 2.83 18.11; H154 7.43 3.16 18.32; H155 5.51 5.85 17.09; H156 5.70 4.18 17.63; H157 6.66 5.47 18.37; N158 10.39 7.29 15.95; C159 11.71 7.50 16.55; C160 9.38 7.62 16.83; C161 9.47 7.26 18.30; N162 8.36 8.27 16.38; C163 7.33 8.74 17.28; H164 12.46 6.80 16.19; H165 12.07 8.54 16.36; H166 11.71 7.42 17.63; H167 9.77 8.11 18.91; H168 8.49 6.95 18.64; H169 10.18 6.45 18.47; H170 6.66 9.41 16.73; H171 7.76 9.30 18.12; H172 6.72 7.93 17.68"}, {"state": "H(Me₂amd)", "formula": "C₄H₁₀N₂", "other_starts_relaxed_by_dft_lie_higher_by_eV": [0.05], "bonded_neighbours_Å": {"H1": "N2 1.00"}, "bader_charges_e": {"H1": 0.39, "N6": -1.24}}, {"state": "HF", "formula": "HF", "bonded_neighbours_Å": {"H1": "F2 0.92"}, "bader_charges_e": {"H1": 0.72, "F2": -0.72}}, {"state": "the surface without its Y atom and 3 F", "formula": "Y₃₅F₁₀₅", "other_starts_relaxed_by_dft_lie_higher_by_eV": [0.08, 0.15], "bonded_neighbours_Å": {"F100": "Y27 2.15, Y29 2.22", "F60": "Y11 2.14, Y12 2.28", "F99": "Y12 2.16, Y26 2.18", "F124": "Y11 2.20, Y30 2.24", "F93": "Y25 2.17, Y27 2.21", "Y27": "F100 2.15, F96 2.20, F93 2.21, F103 2.22, F107 2.28, F125 2.28, F102 2.41", "Y11": "F60 2.14, F124 2.20, F70 2.23, F121 2.24, F64 2.25, F66 2.28, F57 2.48", "F56": "Y8 2.17, Y34 2.24"}, "gap_eV": {"r²SCAN+rVV10": 7.24, "HSE06-D3(BJ)": 8.47}, "dipole_e_Å": 0.33, "positions_Å": "Y11 9.01 8.77 13.99; Y27 9.16 2.35 14.03; F56 13.67 7.05 15.16; F60 10.40 7.58 12.88; F93 11.24 2.96 14.44; F99 11.41 5.34 11.85; F100 9.31 4.11 12.81; F124 8.19 6.81 14.54"}, {"state": "YF(Me₂amd)₂", "formula": "YC₈H₁₈N₄F", "bonded_neighbours_Å": {"Y1": "F2 2.01, N3 2.33, N22 2.33, N18 2.34, N7 2.34, C5 2.75, C20 2.75"}, "bader_charges_e": {"Y1": 2.24, "F2": -0.79, "N3": -1.34, "N7": -1.34, "N18": -1.34, "N22": -1.34}, "homo_lumo_gap_eV": {"r²SCAN+rVV10": 4.01, "HSE06-D3(BJ)": 4.57}, "positions_Å": "Y1 10.86 9.34 9.08; F2 12.54 8.96 8.05; N3 9.15 10.36 7.86; C4 8.64 11.58 7.30; C5 8.43 9.23 7.78; C6 7.09 9.22 7.11; N7 8.98 8.16 8.34; C8 8.29 6.89 8.36; H9 8.51 11.54 6.21; H10 7.68 11.88 7.73; H11 9.35 12.39 7.51; H12 6.39 9.86 7.66; H13 6.67 8.23 7.04; H14 7.17 9.64 6.11; H15 8.91 6.16 8.90; H16 7.32 6.93 8.87; H17 8.12 6.48 7.36; N18 10.91 8.66 11.32; C19 10.78 7.54 12.22; C20 11.06 9.90 11.77; C21 11.14 10.25 13.23; N22 11.14 10.85 10.84; C23 11.29 12.24 11.22; H24 11.68 7.39 12.85; H25 9.92 7.63 12.89; H26 10.65 6.63 11.64; H27 10.35 10.95 13.50; H28 12.09 10.75 13.44; H29 11.06 9.37 13.87; H30 11.34 12.85 10.32; H31 10.46 12.61 11.83; H32 12.22 12.42 11.79"}, {"state": "YF₃", "formula": "YF₃", "bonded_neighbours_Å": {"Y1": "F2 1.99, F4 1.99, F3 1.99"}, "bader_charges_e": {"Y1": 2.32, "F4": -0.77}}]}, "run_times": ["r²SCAN+rVV10 relaxation in our DFT code, with the learned potential PET-MAD choosing the steps, 15 runs (140 to 172 atoms): 48 to 211 s each on 16 vCPUs (AMD EPYC).", "r²SCAN+rVV10 single point in our DFT code, with a search for lower electronic states, 15 runs (140 to 172 atoms): 97 to 238 s each on 16 vCPUs (AMD EPYC).", "search for low forms with the learned potential PET-MAD and D3(BJ), 7 runs (140 to 172 atoms): 2,504 to 5,103 s each on 16 vCPUs (AMD EPYC, Intel Xeon).", "search for low forms with the learned potential PET-MAD and D3(BJ) (144 atoms): 2,673 s on 32 vCPUs (AMD EPYC).", "rev-vdW-DF2 single point in our DFT code, with a search for lower electronic states, 5 runs (140 to 172 atoms): 47 to 85 s each on 16 vCPUs (AMD EPYC).", "RPBE single point in our DFT code, with a search for lower electronic states, 5 runs (140 to 172 atoms): 35 to 62 s each on 16 vCPUs (AMD EPYC).", "HSE06-D3(BJ) single point in our DFT code, with a search for lower electronic states, 3 runs (140 to 158 atoms): 19 to 28 s each on one H200.", "ωB97M-V single point in our DFT code, with a search for lower electronic states, 4 runs (140 to 172 atoms): 54 to 59 s each on one H200.", "HSE06-D3(BJ) single point in our DFT code, with a search for lower electronic states, 2 runs (140 to 172 atoms): 21 to 32 s each on one H100.", "search for a molecule's low forms with the learned potential OrbMol-v2, 4 runs (2 to 32 atoms): 13 to 227 s each on 8 vCPUs (AMD EPYC, Intel Xeon).", "r²SCAN+rVV10 relaxation of a molecule in our DFT code, with the learned potential OrbMol-v2 choosing the steps, 5 runs (2 to 32 atoms): 12 to 53 s each on 16 vCPUs (AMD EPYC).", "r²SCAN+rVV10 single point of a molecule in our DFT code, with a search for lower electronic states, 4 runs (2 to 16 atoms): 32 to 47 s each on 8 vCPUs (AMD EPYC).", "rev-vdW-DF2 single point of a molecule in our DFT code, with a search for lower electronic states, 3 runs (2 to 16 atoms): 18 to 47 s each on 8 vCPUs (AMD EPYC).", "RPBE single point of a molecule in our DFT code, with a search for lower electronic states, 3 runs (2 to 16 atoms): 9 to 29 s each on 8 vCPUs (AMD EPYC).", "HSE06-D3(BJ) single point of a molecule in our DFT code, with a search for lower electronic states (16 atoms): 27 s on 16 vCPUs (AMD EPYC).", "ωB97M-V single point of a molecule in our DFT code, with a search for lower electronic states (16 atoms): 129 s on 16 vCPUs (AMD EPYC).", "HSE06-D3(BJ) single point of a molecule in our DFT code, with a search for lower electronic states, 2 runs (2 to 4 atoms): 19 to 25 s each on 8 vCPUs (AMD EPYC).", "ωB97M-V single point of a molecule in our DFT code, with a search for lower electronic states, 2 runs (2 to 4 atoms): 66 to 103 s each on 8 vCPUs (AMD EPYC).", "ωB97M-V single point in our DFT code, with a search for lower electronic states (140 atoms): 56 s on one H100.", "r²SCAN+rVV10 single point of a molecule in our DFT code, with a search for lower electronic states (32 atoms): 68 s on 16 vCPUs (AMD EPYC).", "rev-vdW-DF2 single point of a molecule in our DFT code, with a search for lower electronic states (32 atoms): 30 s on 16 vCPUs (AMD EPYC).", "RPBE single point of a molecule in our DFT code, with a search for lower electronic states (32 atoms): 21 s on 16 vCPUs (AMD EPYC).", "HSE06-D3(BJ) single point of a molecule in our DFT code, with a search for lower electronic states (32 atoms): 19 s on one H200.", "ωB97M-V single point of a molecule in our DFT code, with a search for lower electronic states (32 atoms): 28 s on one H200.", "r²SCAN+rVV10 single point of the bulk crystal in our DFT code, with a search for lower electronic states (16 atoms): 11 s on 16 vCPUs (AMD EPYC).", "rev-vdW-DF2 single point of the bulk crystal in our DFT code, with a search for lower electronic states (16 atoms): 7 s on 16 vCPUs (AMD EPYC).", "RPBE single point of the bulk crystal in our DFT code, with a search for lower electronic states (16 atoms): 6 s on 16 vCPUs (AMD EPYC).", "HSE06-D3(BJ) single point of the bulk crystal in our DFT code, with a search for lower electronic states (16 atoms): 19 s on one H100.", "ωB97M-V single point of the bulk crystal in our DFT code, with a search for lower electronic states (16 atoms): 21 s on one H100."]}